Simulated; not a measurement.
{"formula": "FeP2O7", "space_group": "P-1", "property": "refractive index and optical absorption", "method": {"name": "r²SCAN+U by independent particles, moved to HSE06's gap, without excitons, local fields, phonons or spin–orbit coupling", "program": "dft", "known_error": "We have no test on magnets, and in our tests on 54 other crystals with direct gaps over 1.2 eV, it missed the refractive index measured below the gap by 3% on average."}, "notes": ["The onsets share the error of HSE06's gap. In our tests on 44 magnetic insulators of 3d metals, HSE06 missed the measured gap, mostly an edge of absorption, by 0.7 eV on average, and was usually too wide.", "The remaining notes are on the crystal's structure and ground state.", "In our tests on oxides, the gap in r²SCAN with a U missed measured ones by 0.5 eV on average, and was about as often too wide as too narrow.", "r²SCAN+U can choose the wrong magnetic order, or give one to a crystal that really has none."], "caution": "Some of these results are doubtful; see the notes after them.", "structure": {"cell": {"a": 6.33, "b": 6.556, "c": 6.862, "alpha": 91.84, "beta": 114.86, "gamma": 91.74}, "sites": [["Fe", "2i", 0.1075, 0.3496, 0.2111], ["P", "2i", 0.0875, 0.8473, 0.2866], ["P", "2i", 0.3352, 0.6185, 0.6669], ["O", "2i", 0.0561, 0.6654, 0.13], ["O", "2i", 0.1436, 0.0507, 0.2213], ["O", "2i", 0.1385, 0.1258, 0.6816], ["O", "2i", 0.2038, 0.6696, 0.7998], ["O", "2i", 0.2347, 0.4261, 0.5197], ["O", "2i", 0.3003, 0.8002, 0.5031], ["O", "2i", 0.4069, 0.3826, 0.1982]], "relaxed_in": "r²SCAN+U (U = 2.5 eV on Fe)", "starting_structure": "a calculated one from the Alexandria database"}, "values": {"refractive_index_at_long_wavelengths": 1.84, "electronic_permittivity": 3.4, "refractive_index_at_589_nm": 2.09, "refractive_index_at_589_nm_by_polarisation": {"at 56° from a": 1.73, "at 42° from b": 1.91, "at 47° from a": 2.53}, "birefringence_at_long_wavelengths": 0.352, "birefringence_at_589_nm": 0.798, "abbe_number": null, "onset_of_direct_absorption_at_1_per_μm_eV": 1.99, "onset_above_band_gap_eV": 0.03, "onset_of_direct_absorption_at_10_per_μm_eV": 2.24, "direct_absorption_at_589_nm_per_μm": 2.7, "efficiency_of_an_ideal_solar_cell_0.5_μm_thick_by_direct_absorption_percent": 21.9}, "ground_state": {"method": "r²SCAN+U", "program": "dft", "energy_above_hull_meV_per_atom": 120, "magnetic_order": "antiferromagnetic"}, "notes_on_the_results": {"notes": ["Every transition is moved up by 1.17 eV, which makes the least direct gap 1.98 eV, as in HSE06. That is also its band gap, to within 0.02 eV.", "The transition across r²SCAN+U's least direct gap is forbidden or nearly so: its Kane energy 2|p|²/m is under 0.01 eV. No transition at that point up to 3.0 eV higher has a mean Kane energy of 1 eV.", "The polarisations' onsets lie close together: their spread, from where one reaches 1 per μm to where all do, is 0.08 eV.", "Up to 9 eV, the mean ε₂, smoothed by 0.1 eV, has 6 peaks, of which the lowest in energy and the most prominent are 1.7 at 2.3 eV, 1.6 at 2.7 eV, 1.9 at 4.2 eV and 1.6 at 5.5 eV.", "Light of 589 nm lies above the direct gap, so the index there is the real part of a complex one, which we haven't tested and which can change fast with the wavelength. The mean index doesn't rise from 656 nm to 486, where it is 2.05 and 1.99, so it has no Abbe number.", "Sunlight (AM1.5G) offers 15.5 mA/cm² above the band gap of 1.96 eV, of which a film 500 nm thick on a mirror, with no reflection at its front, absorbs 14.3. With only the radiative loss of a perfect absorber with that gap, a film's efficiency would be 21.9%. That is as uncertain as the absorption near the edge.", "The shift exceeds the gap that it corrects, so the strength of the absorption near the edge is uncertain. Where that absorption is strong, the index is uncertain too, even at long wavelengths. In a magnet one shift for all transitions is crude, and those within an ion's own shell, which colour many such crystals, are missing.", "The remaining notes are on the crystal's structure and ground state.", "Another structure of this formula, one from the Materials Project in space group P2_1/c, lies 23 meV per atom below the crystal."]}, "run_times": {"this_property": ["HSE06 single point with band energies (40 atoms, 18 k-points, bands at 6 k-points, spin-polarised): 62 s on 32 vCPUs (AMD EPYC).", "r²SCAN+U single point with independent-particle optics (40 atoms, 90 k-points, 45-point k-mesh for the optics, 270 bands, k·p interpolation between the k-points, spin-polarised): 1.9 min on 16 vCPUs (AMD EPYC).", "r²SCAN+U single point with independent-particle optics (40 atoms, 90 k-points, 1 k-point for the optics, 71 empty bands, spin-polarised): 1.7 min on 16 vCPUs (AMD EPYC).", "Together these used 91 vCPU-minutes."]}}